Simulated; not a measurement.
{"formula": "Zr6WIr5", "space_group": "Immm", "property": "orbital make-up of the electronic states", "method": {"name": "r²SCAN, with Löwdin's projections of the states", "program": "our DFT code", "known_error": "In our tests on 61 crystals, our DFT code and VASP agreed within 0.05 eV on a centre and 1 point on a share nine times in ten, but another choice of orbitals often changes a share by 10 to 60% of itself, and typically moves a centre by 0.1 eV, or by 0.3 for an early metal's d and 0.7 for a metal's p."}, "notes": ["Our DFT code projects the states on free atoms' orbitals, made orthogonal by Löwdin's method, and our own script averages over energy, so counts and shares are approximate.", "A shell's centre is the mean energy of the middle 80% of its filled states, over all its element's atoms, and its marks are the means around their 10% and 90% points. Its count includes its share of the bonds, so a formally empty shell has one too.", "Energies are from the Fermi level, and states are counted down to −12 eV, or −17 for Zr 4d and W 5d. A shell may have gaps between its marks, so its centre is a mean and needn't be a level. Weight in a distant band can pull a mark far out, and the centre too.", "Densities of states are of both spins, and are converged to about 5%, except beside narrow peaks and in dips. Those at the Fermi level are averaged over about 0.1 eV, so beside a steep edge they take in its tail.", "The rest of the states lies in shells that aren't named, such as most elements' outer s, or in no orbital, as between the atoms. Most metals' empty p shells aren't projected on, so their neighbours' counts and shares take in part of that weight.", "These states are calculated without spin–orbit coupling, which would split Ir 5d and W 5d."], "structure": {"cell": {"a": 4.637, "b": 6.643, "c": 13.962}, "sites": [["Zr", "4g", 0, 0.2517, 0], ["Zr", "8l", 0, 0.2489, 0.334], ["W", "2b", 0, 0.5, 0.5], ["Ir", "2c", 0.5, 0.5, 0], ["Ir", "4i", 0, 0, 0.162], ["Ir", "4j", 0.5, 0, 0.325]], "relaxed_in": "r²SCAN", "starting_structure": "a calculated one from the Alexandria database"}, "values": {"filled_shells": {"Zr 4d": {"electrons_per_atom": 3.0, "centre_eV": -3.23, "lower_mark_eV": -5.3, "upper_mark_eV": -0.9}, "W 5d": {"electrons_per_atom": 5.2, "centre_eV": -1.92, "lower_mark_eV": -4.3, "upper_mark_eV": -0.9}, "Ir 5d": {"electrons_per_atom": 8.0, "centre_eV": -3.49, "lower_mark_eV": -4.9, "upper_mark_eV": -1.7}}, "states_at_the_fermi_level_per_eV_per_atom": 0.85, "mean_states_per_eV_per_atom_in_ranges_from_the_fermi_level": {"−1.5 to 0 eV": 0.6, "−0.3 to 0 eV": 0.6, "0 to 0.3 eV": 0.78, "0 to 1.5 eV": 1.01}, "shares_at_the_fermi_level_percent": {"Ir 5d": 44, "Zr 4d": 38, "W 5d": 4, "the rest": 14}, "states_at_the_fermi_level_per_eV_per_atom_of_its_element": {"Zr 4d": 0.66, "W 5d": 0.4, "Ir 5d": 0.9}}, "ground_state": {"method": "r²SCAN", "program": "our DFT code", "energy_above_hull_meV_per_atom": 101, "magnetic_order": "none"}, "notes_on_the_results": {"notes": ["Within 1.5 eV of the Fermi level the density of states, per eV and atom and averaged over about 0.1 eV, is highest (1.31) at the upper end of that range. Within 1.5 eV of the Fermi level it is lowest (0.34) at −0.40 eV."]}, "run_times": {"this_property": ["Our DFT code, r²SCAN single point with density of states (12 atoms, 8×8×8 k-mesh, 15×15×15 k-mesh for the density of states): 47 s on 16 vCPUs (AMD EPYC)."]}}